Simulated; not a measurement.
{"formula": "Ba2Ni4CuSi4", "space_group": "C2/m", "property": "plasma frequency and Fermi velocity", "method": {"name": "r²SCAN", "program": "The DFT code and BoltzTraP2 26.3.1", "known_error": "In our tests on 28 metals, its plasma frequencies missed the measured ones by 13% in the median and were mostly too high, most of all in the magnets Fe and FeSn, at 1.7 and 2.6 times the measured."}, "notes": ["BoltzTraP2 interpolated the bands from 2093 irreducible k-points. The sums over the Fermi surface are at 300 K, without spin–orbit coupling. The plasma frequency is Drude's, unscreened. All electrons are taken to have one mean free path λ, which isn't calculated. Correlations that make electrons heavier are left out."], "values": {"plasma_frequency_eV": 3.42, "rms_fermi_velocity_1e5_m_per_s": 3.62, "resistivity_times_mean_free_path_1e-16_ohm_m2": 17.3, "lowest_plasma_frequency_eV": 2.07, "highest_plasma_frequency_eV": 4.61, "resistivity_times_mean_free_path_along_best_axis_1e-16_ohm_m2": 10.2, "resistivity_times_mean_free_path_along_worst_axis_1e-16_ohm_m2": 38.2}, "structure": {"cell": {"a": 12.32, "b": 3.956, "c": 9.477, "beta": 118.45}, "sites": [["Ba", "4i", 0.3263, 0, 0.3607], ["Ni", "4i", 0.1655, 0, 0.9288], ["Ni", "4i", 0.464, 0, 0.8127], ["Cu", "2a", 0, 0, 0], ["Si", "4i", 0.0278, 0, 0.2916], ["Si", "4i", 0.3548, 0, 0.953]], "relaxed_in": "r²SCAN", "starting_structure": "a calculated one, made by putting other elements into a structure from the Materials Project or the Crystallography Open Database and relaxing it with the learned potential PET-OMat"}, "ground_state": {"method": "r²SCAN", "program": "dft", "energy_above_hull_meV_per_atom": 39, "magnetic_order": "none"}, "notes_on_the_results": {"notes": ["The plasma frequency is 4.61 eV along b, 3.08 along [10−1] and 2.07 at 16° from [101], with a root mean square of 3.42. On their own k-mesh, these sums have 0.63 states per eV and atom at the Fermi level.", "The resistivity times λ is 10.2 × 10⁻¹⁶ Ω m² along b, 20.4 at 2° from [10−1] and 38.2 at 19° from [101], with a harmonic mean of 17.3."]}, "run_times": {"this_property": ["r²SCAN single point with band energies, 8 runs (11 atoms, 240 k-points): from 14 s (bands at 111 k-points) to 33 s (bands at 1,046 k-points) on 16 vCPUs (AMD EPYC), summing to 3.0 min.", "BoltzTraP2, band interpolation and Boltzmann transport, 4 runs (11 atoms): from 5 s (6 bands, 111 irreducible k-points) to 24 s (6 bands, 2,093 irreducible k-points) on 4 vCPUs (Intel Xeon), summing to 43 s.", "Together these used 52 vCPU-minutes."]}}